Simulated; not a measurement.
{"formula": "Y3Cu2", "space_group": "Cmmm", "property": "plasma frequency and Fermi velocity", "method": {"name": "r²SCAN", "program": "The DFT code and BoltzTraP2 26.3.1", "known_error": "In our tests on 28 metals, its plasma frequencies missed the measured ones by 13% in the median and were mostly too high, most of all in the magnets Fe and FeSn, at 1.7 and 2.6 times the measured."}, "notes": ["BoltzTraP2 interpolated the bands from 735 irreducible k-points. The sums over the Fermi surface are at 300 K, without spin–orbit coupling. The plasma frequency is Drude's, unscreened. All electrons are taken to have one mean free path λ, which isn't calculated. Correlations that make electrons heavier are left out."], "caution": "The crystal's structure or ground state is in some doubt; see the notes after the results.", "structure": {"cell": {"a": 4.478, "b": 14.12, "c": 3.825}, "sites": [["Y", "2a", 0, 0, 0], ["Y", "4j", 0, 0.3521, 0.5], ["Cu", "4i", 0, 0.2036, 0]], "relaxed_in": "r²SCAN", "starting_structure": "a calculated one from the Alexandria database"}, "values": {"plasma_frequency_eV": 2.98, "rms_fermi_velocity_1e5_m_per_s": 3.21, "resistivity_times_mean_free_path_1e-16_ohm_m2": 19.8, "lowest_plasma_frequency_eV": 2.49, "highest_plasma_frequency_eV": 3.25, "resistivity_times_mean_free_path_along_best_axis_1e-16_ohm_m2": 17.0, "resistivity_times_mean_free_path_along_worst_axis_1e-16_ohm_m2": 23.9}, "ground_state": {"method": "r²SCAN", "program": "dft", "energy_above_hull_meV_per_atom": 36, "magnetic_order": "none"}, "notes_on_the_results": {"notes": ["The plasma frequency is 3.25 eV along a, 3.14 along c and 2.49 along b, with a root mean square of 2.98. On their own k-mesh, these sums have 0.80 states per eV and atom at the Fermi level.", "The resistivity times λ is 17.0 × 10⁻¹⁶ Ω m² along a, 19.8 along c and 23.9 along b, with a harmonic mean of 19.8.", "The remaining notes are on the crystal's structure and ground state.", "Learned potentials relaxed some other structures of this formula and put them higher, and DFT didn't calculate them, so one may still be lower."]}, "run_times": {"this_property": ["r²SCAN single point with band energies, 4 runs (5 atoms, 384 k-points): from 16 s (bands at 320 k-points) to 23 s (bands at 288 k-points) on 4 vCPUs (AMD EPYC), summing to 74 s.", "r²SCAN single point with band energies (5 atoms, 384 k-points, bands at 735 k-points): 13 s on 16 vCPUs (AMD EPYC).", "BoltzTraP2, band interpolation and Boltzmann transport, 3 runs (5 atoms, 7 bands): from 6 s (288 irreducible k-points) to 9 s (735 irreducible k-points) on 4 vCPUs (AMD EPYC), summing to 23 s.", "Together these used 9.9 vCPU-minutes."]}}